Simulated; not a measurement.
{"formula": "La3Al4Sn2", "space_group": "C2/m", "property": "optical response and colour of a metal", "method": {"name": "r²SCAN", "program": "dft", "known_error": "In our tests on 21 metals, its reflectance near 633 nm missed the measured one by 4 percentage points in the median, but by 19 to 28 in copper, TiN and AuAl₂, and in an earlier test by 38 in VN."}, "notes": ["The spectrum is that of independent particles, without local fields or spin–orbit coupling. The free electrons' damping isn't calculated, but taken as 0.1 eV. The transitions between bands are smeared by 0.1 eV, and their lifetimes, which would smooth peaks and dips, are left out.", "A reflectance is a flat surface's at normal incidence, and the colour is that of its mirror reflection in daylight. They and ε are means over polarisations. The film is free-standing and has that mean ε, and the sunlight is AM1.5G. The sphere is far smaller than the wavelength, and a value for a range is a mean over photon energy. The dip is the lowest clear local minimum from 390 to 750 nm, and its place is only rough.", "r²SCAN misplaces the f levels of La, so the transitions from or to them are unreliable.", "The lowest plasmon is taken as the first energy at which ε₁ rises through zero with an ε₂ under 2, or under 5 if that zero is sharp. The strongest peak of energy loss can lie far higher. Over 8 eV ε₁ often grazes zero, so the plasmon can be many eV wide, and another zero could have counted. Its energy hasn't been tested against measurement."], "structure": {"cell": {"a": 11.936, "b": 4.511, "c": 9.021, "beta": 101.36}, "sites": [["La", "2a", 0, 0, 0], ["La", "4i", 0.335, 0, 0.3305], ["Al", "4i", 0.0445, 0, 0.3855], ["Al", "4i", 0.2699, 0, 0.9472], ["Sn", "4i", 0.3837, 0, 0.72]], "relaxed_in": "r²SCAN", "starting_structure": "a calculated one from the Alexandria database"}, "values": {"unscreened_plasma_energy_of_free_electrons_eV": 3.09, "least_unscreened_plasma_energy_over_polarisations_eV": 2.57, "polarisation_of_plasmon_and_onset": "in the direction in which the crystal conducts best", "lowest_plasmon_eV": 12.93, "interband_onset_eV": null, "reflectance_percent": {"450 nm": 46, "550 nm": 46, "633 nm": 51, "650 nm": 52}, "permittivity_at_633_nm": {"ε1": -0.09, "ε2": 17}, "dip_in_reflectance": {"wavelength_nm": 490, "reflectance_percent": 45}, "interband_ε2": {"0.5 eV": 14, "0.75 eV": 19, "1 eV": 27, "1.25 eV": 31, "1.5 eV": 30, "2 eV": 16, "3 eV": 17, "5 eV": 8.6}, "plasmonic_quality_−ε1/ε2_at_633_nm": 0.01, "colour_CIELAB": {"L*": 74, "a*": 3, "b*": 1, "C*": 4}, "sunlight_absorbed_by_an_opaque_piece_percent": 47, "daylight_through_a_10_nm_film_percent": 29, "width_of_hyperbolic_range_eV": 0.0, "absorption_of_a_small_sphere_in_water_um2_per_um3": {"400 to 700 nm": 15, "700 to 1350 nm": 4.4}, "mean_interband_ε2_from_800_to_2500_nm": 25}, "ground_state": {"method": "r²SCAN", "program": "dft", "energy_above_hull_meV_per_atom": 0, "magnetic_order": "none"}, "notes_on_the_results": {"notes": ["The free electrons' plasma energy is 3.09 eV (3.4 at 30° from c, 3.3 along b and 2.6 at 41° from a). The plasmon is given for light polarised in the direction in which the crystal conducts best. That polarisation's ε₁ first rises through zero at 0.58 eV, but with an ε₂ of 22 that is too damped to count as a plasmon. The lowest zero that is sharp, or has little loss, is the plasmon at 12.93 eV.", "Up to 8 eV, the mean ε₂ of the transitions between bands has a local peak of 32 at 1.4 eV. For light polarised in the direction in which the crystal conducts best, the ε₂ of the transitions between bands is already over 1 at 0.3 eV, the lowest energy that is looked at, so no onset is given. A clear window, in which it stays under 1 just above the plasmon, is looked for only where the plasmon lies under 5 eV.", "At 633 nm, by axis, ε is −1.2 + 15i at 45° from c, 0.37 + 17i at 34° from a and 0.53 + 18i along b.", "The absorption of a small sphere of it in water has no strong, clear peak between 0.5 and 5 eV, but rises to 62 μm² per μm³ by 5 eV. The sphere's plasmon needs ε₁ near −3.5 and a small ε₂.", "From 3.06 eV to 4.11 eV, ε₁ is negative for one polarisation and positive for another, and that is the widest of several such stretches. But to count as hyperbolic it has to be larger in size than ε₂ in both, and no such range is 0.05 eV wide. Within that stretch it comes nearest at 3.72 eV, where ε is −5.0 + 12i at 32° from c and 1.7 + 10i at 43° from a."]}, "run_times": {"this_property": ["r²SCAN single point with independent-particle optics (9 atoms, 240 k-points, 139 bands, k·p interpolation between the k-points): 2.2 min on 4 vCPUs (AMD EPYC)."]}}